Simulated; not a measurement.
{"formula": "Ni6SnSb", "space_group": "P4/mmm", "property": "optical response and colour of a metal", "method": {"name": "r²SCAN", "program": "dft", "known_error": "In our tests on 21 metals, its reflectance near 633 nm missed the measured one by 4 percentage points in the median, but by 19 to 28 in copper, TiN and AuAl₂, and in an earlier test by 38 in VN."}, "notes": ["The spectrum is that of independent particles, without local fields or spin–orbit coupling. The free electrons' damping isn't calculated, but taken as 0.1 eV. The transitions between bands are smeared by 0.1 eV, and their lifetimes, which would smooth peaks and dips, are left out.", "A reflectance is a flat surface's at normal incidence, and the colour is that of its mirror reflection in daylight. They and ε are means over polarisations. The film is free-standing and has that mean ε, and the sunlight is AM1.5G. The sphere is far smaller than the wavelength, and a value for a range is a mean over photon energy.", "The lowest plasmon is taken as the first energy at which ε₁ rises through zero with an ε₂ under 2, or under 5 if that zero is sharp. The strongest peak of energy loss can lie far higher. Over 8 eV ε₁ often grazes zero, so the plasmon can be many eV wide, and another zero could have counted. Its energy hasn't been tested against measurement."], "values": {"unscreened_plasma_energy_of_free_electrons_eV": 3.11, "least_unscreened_plasma_energy_over_polarisations_eV": 2.93, "polarisation_of_plasmon_and_onset": "none, as they are those of the mean ε", "lowest_plasmon_eV": 16.67, "interband_onset_eV": null, "reflectance_percent": {"450 nm": 48, "550 nm": 60, "633 nm": 67, "650 nm": 68}, "permittivity_at_633_nm": {"ε1": -12, "ε2": 19}, "interband_ε2": {"0.5 eV": 20, "0.75 eV": 35, "1 eV": 68, "1.25 eV": 59, "1.5 eV": 44, "2 eV": 18, "3 eV": 8.6, "5 eV": 9.1}, "plasmonic_quality_−ε1/ε2_at_633_nm": 0.61, "colour_CIELAB": {"L*": 82, "a*": 1, "b*": 11, "C*": 12}, "sunlight_absorbed_by_an_opaque_piece_percent": 38, "daylight_through_a_10_nm_film_percent": 28, "width_of_hyperbolic_range_eV": 0.0, "absorption_of_a_small_sphere_in_water_um2_per_um3": {"400 to 700 nm": 21, "700 to 1350 nm": 2.9}, "mean_interband_ε2_from_800_to_2500_nm": 48}, "structure": {"cell": {"a": 3.688, "c": 7.379}, "sites": [["Ni", "1a", 0, 0, 0], ["Ni", "1b", 0, 0, 0.5], ["Ni", "4i", 0, 0.5, 0.2517], ["Sn", "1c", 0.5, 0.5, 0], ["Sb", "1d", 0.5, 0.5, 0.5]], "relaxed_in": "r²SCAN", "starting_structure": "a calculated one from the Open Quantum Materials Database"}, "ground_state": {"method": "r²SCAN", "program": "dft", "energy_above_hull_meV_per_atom": 13, "magnetic_order": "none"}, "notes_on_the_results": {"notes": ["The free electrons' plasma energy is 3.11 eV (3.2 across c and 2.9 along c). The mean ε₁ first rises through zero at 0.45 eV, but with an ε₂ of 29 that is too damped to count as a plasmon. The lowest zero that is sharp, or has little loss, is the plasmon at 16.67 eV.", "Up to 8 eV, the mean ε₂ of the transitions between bands has local peaks of 67 at 1.0 eV and 12 at 3.8 eV. It is already over 1 at 0.3 eV, the lowest energy that is looked at, so no onset is given. A clear window, in which it stays under 1 just above the plasmon, is looked for only where the plasmon lies under 5 eV.", "Between 0.5 and 5 eV, a small sphere of it in water absorbs with its most prominent peak at 3.04 eV, where its cross-section for each volume is 34 μm² per μm³ and ε is −0.49 + 8.4i. By 5 eV that cross-section has risen further, to 47. The sphere's plasmon needs ε₁ near −3.5 and a small ε₂.", "From 5.58 eV to 5.83 eV, ε₁ is negative for one polarisation and positive for another, and that is the widest of several such stretches. But to count as hyperbolic it has to be larger in size than ε₂ in both, and no such range is 0.05 eV wide. Within that stretch it comes nearest at 5.72 eV, where ε is −0.63 + 9.0i across c and 0.11 + 8.3i along c."]}, "run_times": {"this_property": ["r²SCAN single point with independent-particle optics (8 atoms, 576 k-points, 135 bands, k·p interpolation between the k-points): 1.7 min on 4 vCPUs (AMD EPYC)."]}}